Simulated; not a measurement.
{"formula": "CdCrO4", "space_group": "Cmcm", "property": "Raman spectrum", "method": {"name": "harmonic modes at Γ, from force constants, Born charges and Raman tensors by perturbation theory in r²SCAN, with Placzek's formula for a powder's areas at 532 nm and 300 K, off resonance", "program": "The DFT code, with our own scripts for the modes, their symmetries and their areas", "known_error": "In our tests on 40 insulators, half of 110 measured Raman lines were met within 1.4%, and nine in ten within 7%; the line of largest area was the one that is measured strongest in 8 of 10 crystals (whose spectra we took from memory), and no efficiency was set against a measured one."}, "notes": ["Strongest means of largest area. Widths aren't calculated, and a narrow line may stand taller.", "Only a few kinds of bond are examined in naming a mode's motion, so it may also stretch others.", "The remaining notes are on the crystal's structure and ground state.", "The gap in r²SCAN is typically 20 to 30% too narrow, by our tests."], "caution": "Some of these results are doubtful; see the notes after them.", "structure": {"cell": {"a": 5.678, "b": 8.697, "c": 6.963}, "sites": [["Cd", "4a", 0, 0, 0], ["Cr", "4c", 0, 0.361, 0.25], ["O", "8f", 0, 0.2555, 0.0596], ["O", "8g", 0.2424, 0.4709, 0.25]], "relaxed_in": "r²SCAN", "starting_structure": "a calculated one from the Materials Project"}, "values": {"lines_allowed_by_symmetry": 15, "strongest_line_cm-1": 951, "strongest_line_percent_of_area": 35, "strongest_line_efficiency_1e-9_per_cm_per_sr": 660, "total_efficiency_1e-9_per_cm_per_sr": 1900, "lines": [{"frequency_cm-1": 101, "symmetry": "B3g", "area_percent_of_strongest": 7, "kinetic_energy_and_motion": "O 63%, Cr 37%; shifts CrO₄ groups"}, {"frequency_cm-1": 126, "symmetry": "B1g", "area_percent_of_strongest": "<1", "kinetic_energy_and_motion": "O 91%; turns CrO₄ groups"}, {"frequency_cm-1": 138, "symmetry": "Ag", "area_percent_of_strongest": 6, "kinetic_energy_and_motion": "O 53%, Cr 47%; shifts CrO₄ groups"}, {"frequency_cm-1": 144, "symmetry": "B1g", "area_percent_of_strongest": "<1", "kinetic_energy_and_motion": "O 65%, Cr 35%; shifts CrO₄ groups"}, {"frequency_cm-1": 197, "symmetry": "B2g", "area_percent_of_strongest": 1, "kinetic_energy_and_motion": "O 100%; turns CrO₄ groups"}, {"frequency_cm-1": 295, "symmetry": "B3g", "area_percent_of_strongest": 1, "kinetic_energy_and_motion": "O 80%, Cr 20%; turns CrO₄ groups"}, {"frequency_cm-1": 350, "symmetry": "Ag", "area_percent_of_strongest": 24, "kinetic_energy_and_motion": "O 96%; bends CrO₄ groups"}, {"frequency_cm-1": 377, "symmetry": "B2g", "area_percent_of_strongest": 46, "kinetic_energy_and_motion": "O 100%; bends CrO₄ groups"}, {"frequency_cm-1": 391, "symmetry": "B1g", "area_percent_of_strongest": 1, "kinetic_energy_and_motion": "O 81%, Cr 19%; bends CrO₄ groups"}, {"frequency_cm-1": 401, "symmetry": "Ag", "area_percent_of_strongest": 8, "kinetic_energy_and_motion": "O 85%, Cr 15%; bends CrO₄ groups"}, {"frequency_cm-1": 422, "symmetry": "B3g", "area_percent_of_strongest": 15, "kinetic_energy_and_motion": "O 89%; bends CrO₄ groups"}, {"frequency_cm-1": 796, "symmetry": "B1g", "area_percent_of_strongest": 10, "kinetic_energy_and_motion": "O 62%, Cr 38%; stretches Cr–O antisymmetrically"}, {"frequency_cm-1": 859, "symmetry": "Ag", "area_percent_of_strongest": 48, "kinetic_energy_and_motion": "O 78%, Cr 22%; stretches Cr–O"}, {"frequency_cm-1": 951, "symmetry": "Ag", "area_percent_of_strongest": 100, "kinetic_energy_and_motion": "O 87%; stretches Cr–O"}, {"frequency_cm-1": 983, "symmetry": "B3g", "area_percent_of_strongest": 17, "kinetic_energy_and_motion": "O 67%, Cr 33%; stretches Cr–O antisymmetrically"}], "optical_modes_by_where_symmetry_allows_them": {"Raman": "5Ag + 4B1g + 2B2g + 4B3g", "infrared": "5B1u + 6B2u + 4B3u", "neither Raman nor infrared": "3Au"}, "mean_electronic_permittivity": 3.87}, "ground_state": {"method": "r²SCAN", "program": "dft", "energy_above_hull_meV_per_atom": 0, "magnetic_order": "none"}, "notes_on_the_results": {"notes": ["In the vibration at 951 cm⁻¹, with the largest move of an atom taken as 0.1 Å, the first-order changes of length include +0.01 to +0.12 Å for Cr–O (1.61 to 1.68 Å long, and changing most at 1.61) and −0.08 to −0.02 Å for Cd–O (2.26 to 2.29 Å long, and changing most at 2.26).", "For the three strongest lines, the sites with at least 15% of the kinetic energy are: O1 (82%) in the Ag line at 951 cm⁻¹; O2 (78%) and Cr (22%) in the Ag line at 859 cm⁻¹; O2 (62%) and O1 (38%) in the B2g line at 377 cm⁻¹. An element's sites are numbered in the structure's order.", "With a least direct gap of only 2.45 eV in r²SCAN, the Raman strengths are rough, and in our test a gap of 1.2 eV gave ZnO the wrong strongest line. They grow fast as a gap narrows, so any error in the gap shows in them, and a laser of 2.33 eV that is near the real gap, or above it, gives other strengths, by resonance.", "A separate calculation of its harmonic spectrum, by frozen waves, found no imaginary mode at its own wavevectors."]}, "run_times": {"this_property": ["r²SCAN DFPT Γ-point phonons, permittivity and Born charges with their ground state (12 atoms, 96 k-points, further k-points of its own for the field's response): 26 s on 16 vCPUs (Intel Xeon).", "r²SCAN DFPT Raman tensors and χ⁽²⁾ with their ground state (12 atoms, 100 k-points, further k-points of its own for the field's response): 27 s on 16 vCPUs (AMD EPYC).", "Together these used 14 vCPU-minutes."]}}